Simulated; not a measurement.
{"formula": "La3Cu2Sn7", "space_group": "Cmmm", "property": "electric field gradients and quadrupole couplings", "method": {"name": "r²SCAN", "program": "dft", "known_error": "In our tests on 74 crystals, 83 quadrupole couplings of various elements lay typically 10% from the measured ones, and within 25% four times in five, though small ones can be far off."}, "notes": ["The gradients are for atoms at rest. Vzz is the tensor's principal value of largest size. A coupling is the size of eQVzz/h, for the isotope's tabulated quadrupole moment Q (Stone, IAEA, INDC(NDS)-0833, 2021). A site's number counts its element's sites in the structure's order.", "Spin–orbit coupling is left out, which can move the gradients at and beside Sn. In our tests it moved some heavy elements' by next to nothing, and Bi's in Bi₂Se₃ by over half."], "caution": "Some of these results are doubtful; see the notes after them.", "values": {"sites": {"La1": {"Vzz_1e21_V_per_m2": 2.26, "asymmetry": 0.18, "isotope": "139La", "quadrupole_coupling_size_MHz": 11.3, "highest_NQR_line_MHz": 2.41}, "La2": {"Vzz_1e21_V_per_m2": 2.17, "asymmetry": 0.12, "isotope": "139La", "quadrupole_coupling_size_MHz": 10.8, "highest_NQR_line_MHz": 2.32}, "Cu": {"Vzz_1e21_V_per_m2": 0.44, "asymmetry": 0.16, "Vzz_axis": "along a", "isotope": "63Cu", "quadrupole_coupling_size_MHz": 2.33, "highest_NQR_line_MHz": 1.17}, "Sn1": {"Vzz_1e21_V_per_m2": 24.0, "asymmetry": 0.06}, "Sn2": {"Vzz_1e21_V_per_m2": 12.6, "asymmetry": 0.95}, "Sn3": {"Vzz_1e21_V_per_m2": 15.4, "asymmetry": 0.8}, "Sn4": {"Vzz_1e21_V_per_m2": -14.0, "asymmetry": 0.98}}}, "structure": {"cell": {"a": 4.653, "b": 28.103, "c": 4.695}, "sites": [["La", "2a", 0, 0, 0], ["La", "4j", 0, 0.3168, 0.5], ["Cu", "4i", 0, 0.1303, 0], ["Sn", "2c", 0.5, 0, 0.5], ["Sn", "4i", 0, 0.2204, 0], ["Sn", "4i", 0, 0.4122, 0], ["Sn", "4j", 0, 0.0881, 0.5]], "relaxed_in": "r²SCAN", "starting_structure": "a calculated one from the Alexandria database"}, "ground_state": {"method": "r²SCAN", "program": "dft", "energy_above_hull_meV_per_atom": 36, "magnetic_order": "none"}, "notes_on_the_results": {"notes": ["At Cu, a coarser mesh of k-points changes the gradient by 12%.", "By Löwdin's projections, Cu's d orbitals hold 9.73 electrons, and dxy + dx²−y² − (dxz + dyz)/2 − dz² is +0.01, with z along the axis of Vzz. These counts move charge from anions to cations, so they compare only between sites with like neighbours, and to about 0.03 electron. A positive imbalance makes Vzz more positive, but uneven p orbitals, which aren't counted, often outweigh it.", "At La1, La2, Sn1, Sn2, Sn3 and Sn4, a coarser mesh of k-points may change the gradient by up to a quarter, or by 0.04 × 10²¹ V/m² where it is small.", "Where the asymmetry is near 1, Vzz's sign and axis say little."]}, "run_times": {"this_property": ["r²SCAN single point with electric field gradients, 2 runs (12 atoms): 20 s (432 k-points) and 24 s (630 k-points) on 16 vCPUs (AMD EPYC).", "r²SCAN single point (12 atoms, 432 k-points): 22 s on 16 vCPUs (AMD EPYC).", "Together these used 18 vCPU-minutes."]}}